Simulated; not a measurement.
{"material": "amorphous SiO₂/largely crystalline HfO₂ with an oxide layer of 75% W and 25% Lu", "family": "dipole layers between amorphous silica and largely crystalline hafnia", "design": {"dopant": "Lu", "codopant": "W", "share": 75}, "added_cations_1e14_per_cm2": {"Lu": 1.81, "W": 5.44}, "method": "Learned potentials made this structure. NEP89 quenched the two films, and PET-MAD relaxed them, and then, with every mass set to 25 u, melted the middle of the stack at 5000 K, held it at 3200 K for 4.5 ps, cooled it to 1400 K in 9 ps and then to 100 K, and relaxed it. r²SCAN at 500 eV (PAW, Γ point, dipole correction) then relaxed it for up to 12 steps, towards 0.12 eV/Å. Atoms tagged 0 stayed where the potentials put them, and those tagged 2 moved as one body. The undoped stacks' and crystalline oxides' values were calculated beforehand in the DFT code, with the same PAW files. A threshold shift is the vacuum step of a blank, which is the same stack with a layer of HfO₂, less this stack's.", "check_against_measurements": "This method missed its check: for six elements, differences between mean shifts were 0.32 V off, where 0.25 was allowed and predicting no change gives 0.44. That supports a large change's direction, and not its size. The other quantities are unchecked. No measured shift was compared for Lu. No measured shift was compared for W.", "limits": "There is no silicon channel, gate metal or fixed charge, and the layer was put at the interface by hand. The potentials have no explicit long-range electrostatics. PET-MAD's energies favour large dipoles more than r²SCAN's do, so it probably exaggerates differences between layers. The slab's free faces can set its gap. The melt's height is fixed by an assumed volume for each oxide, which the added thickness mostly repeats.", "note": "This is one small glass. Its step scatters from glass to glass by 0.6 to 1.2 V, depending on the layer, so only the mean of many is a prediction. A state's shares are as the DFT code divides it among the atoms, and another division would give other shares.", "zero_of_the_shifts": "The blank only adds HfO₂ to HfO₂, which should shift nothing, yet its vacuum step lies 0.26 ± 0.05 V from that of the stack with no layer, for an unknown cause. So the zero of these shifts is unsure by about that much, and those from the blank were mostly more negative than the measured ones. This layer's mean shift is negative from the blank and positive from the stack with no layer, so the calculation doesn't show which way it moves a threshold.", "threshold_shift_of_all_cells_V": {"mean": -0.038, "standard_error": 0.074, "cells": 126, "mean_from_the_stack_with_no_layer": 0.243}, "r2SCAN": {"vacuum_step_hafnia_less_silica_eV": -2.124, "slab_gap_eV": 3.213, "highest_filled_state_shares": {"Si": 0.01, "O": 0.92, "Hf": 0.04, "W": 0.0, "Lu": 0.03}, "lowest_empty_state_shares": {"Si": 0.0, "O": 0.41, "Hf": 0.06, "W": 0.53, "Lu": 0.0}, "threshold_shift_V": 0.192, "largest_force_left_eV_per_angstrom": 0.085, "dopants": {"Lu": {"effective_coordination_number": 4.93, "oxygen_bond_angstrom": 2.173, "share_of_its_oxygens_on_Si": 0.45, "share_of_its_oxygens_on_Hf": 0.0}, "W": {"effective_coordination_number": 4.16, "oxygen_bond_angstrom": 1.808, "share_of_its_oxygens_on_Si": 0.27, "share_of_its_oxygens_on_Hf": 0.38}}, "Si_O_Si_bridges": 41, "oxygens_on_one_Si": 13, "O_O_bonds": 0}, "structure_from_the_learned_potentials": {"cell_angstrom": [10.5, 10.5, 30.0], "elements": "Si O O O O Si Si O O O Si O Si O O Si Si O Si Si O O O O O O O Si O O Si O O O O O O O Si O Si Si O O Si O Si O O O O Si O O O O Si O O O Si O O Si O O Si O O Si Si Si O Hf Hf O O O O O O O O Hf O Hf O O O O O Hf O Hf O Hf O O O O O Hf Hf O O Hf Hf O O O O O Hf Hf O O O O Hf Hf O O O O Hf Hf O O O O Hf Hf O O Hf Hf O Hf Hf O O O Hf O O O O O O O W O W W O O Lu W O O Lu O O W O O O O W O O O O", "tags": "00000101101101110010101010110010110000110110010101101101111000011010010022122212111111222121212112212111221211122211112212211211122222211221221111111111111111111111111111111", "positions_angstrom": [[2.89, 8.423, 5.652], [7.888, 6.806, 6.0], [8.286, 2.009, 6.978], [9.665, 8.575, 5.504], [4.387, 8.602, 5.076], [8.698, 4.21, 11.164], [6.776, 9.222, 8.533], [4.32, 3.849, 9.488], [0.814, 4.037, 18.781], [8.072, 8.752, 7.669], [0.004, 9.456, 14.698], [9.989, 5.245, 11.656], [1.938, 3.24, 6.719], [6.549, 10.093, 9.81], [0.841, 5.891, 15.88], [8.035, 6.48, 9.349], [1.843, 8.073, 8.193], [3.144, 2.26, 6.239], [9.696, 6.996, 11.627], [1.388, 6.0, 6.194], [6.201, 2.061, 10.395], [4.971, 0.527, 5.487], [1.594, 9.687, 11.957], [1.742, 9.541, 5.294], [7.699, 5.246, 10.431], [8.966, 5.626, 8.188], [9.178, 7.336, 10.147], [1.44, 6.614, 14.602], [0.643, 9.047, 7.652], [0.4, 2.81, 6.415], [9.967, 1.643, 10.03], [2.182, 4.626, 5.956], [3.347, 7.687, 12.045], [8.132, 3.534, 12.527], [7.006, 9.18, 5.242], [5.868, 2.868, 5.931], [1.496, 6.551, 7.725], [10.315, 5.756, 5.896], [1.994, 8.283, 11.308], [6.775, 7.505, 9.133], [8.16, 8.385, 6.075], [7.095, 0.751, 10.804], [8.64, 0.821, 10.385], [10.125, 0.452, 6.024], [8.85, 5.644, 6.565], [3.996, 10.456, 11.4], [0.329, 9.528, 6.114], [2.237, 8.284, 9.721], [4.987, 1.571, 7.99], [9.466, 3.207, 10.175], [1.543, 5.627, 13.312], [9.874, 1.693, 6.996], [0.687, 1.312, 10.978], [7.093, 0.345, 12.349], [2.157, 7.042, 5.216], [8.756, 7.373, 12.812], [7.868, 0.041, 13.765], [1.95, 4.337, 10.926], [0.753, 7.343, 11.601], [5.635, 9.435, 7.406], [4.702, 1.822, 6.398], [6.578, 3.609, 8.292], [3.113, 8.473, 7.269], [0.983, 4.537, 12.25], [0.775, 8.06, 14.261], [1.97, 3.516, 8.304], [2.738, 3.494, 9.739], [10.328, 1.296, 8.481], [8.047, 4.34, 6.101], [5.467, 2.734, 9.096], [7.188, 3.207, 6.823], [5.518, 9.542, 5.793], [3.492, 2.085, 23.096], [10.491, 0.614, 24.489], [0.26, 5.647, 17.734], [6.987, 2.084, 23.1], [5.236, 4.572, 24.866], [5.242, 7.013, 24.917], [5.223, 8.849, 21.304], [5.243, 9.821, 24.862], [10.458, 9.692, 19.054], [1.303, 7.018, 18.673], [9.066, 8.671, 21.181], [3.371, 9.777, 20.747], [3.821, 1.221, 20.148], [10.412, 4.077, 20.657], [10.488, 4.612, 22.909], [10.486, 7.336, 23.104], [10.497, 9.863, 22.905], [8.28, 0.643, 20.966], [1.744, 9.818, 24.86], [4.551, 0.576, 18.267], [3.489, 4.613, 22.91], [0.274, 7.406, 20.269], [10.489, 2.087, 23.103], [7.112, 2.194, 20.307], [1.708, 8.526, 21.245], [3.49, 7.333, 23.106], [8.737, 4.572, 24.864], [4.284, 5.28, 16.964], [6.994, 7.332, 23.097], [3.156, 5.009, 20.856], [6.538, 5.416, 20.979], [9.499, 5.753, 20.021], [1.744, 1.76, 24.912], [3.492, 0.614, 24.487], [2.029, 2.091, 19.613], [8.736, 7.016, 24.924], [2.808, 1.629, 17.815], [6.105, 0.46, 19.765], [7.703, 9.325, 18.547], [3.496, 9.858, 22.905], [6.99, 5.866, 24.493], [8.738, 3.202, 23.391], [5.633, 3.465, 21.164], [7.6, 2.41, 18.478], [7.163, 9.361, 14.556], [8.969, 0.596, 17.059], [6.989, 0.616, 24.491], [8.739, 8.452, 23.388], [5.97, 0.291, 16.892], [1.737, 4.568, 24.865], [8.744, 9.825, 24.856], [1.405, 5.844, 21.016], [7.181, 1.764, 16.65], [1.739, 8.449, 23.388], [8.548, 3.45, 21.267], [1.875, 3.358, 21.294], [1.695, 0.51, 20.907], [5.237, 1.765, 24.919], [5.239, 3.204, 23.391], [5.243, 8.45, 23.39], [1.733, 7.011, 24.918], [6.99, 9.862, 22.908], [10.485, 5.864, 24.494], [7.054, 9.368, 20.606], [9.565, 8.761, 15.957], [1.74, 3.202, 23.389], [3.487, 5.864, 24.496], [2.586, 3.435, 15.909], [8.738, 1.765, 24.918], [6.991, 4.61, 22.909], [10.232, 0.137, 20.926], [10.459, 2.007, 20.059], [3.039, 6.961, 14.881], [3.36, 3.887, 19.146], [3.743, 9.409, 18.847], [5.73, 7.028, 13.821], [4.77, 6.113, 20.968], [0.483, 3.277, 13.06], [9.233, 9.472, 17.71], [5.201, 2.656, 17.2], [7.745, 6.276, 18.285], [2.522, 0.819, 11.629], [6.976, 6.946, 16.861], [0.939, 0.129, 15.202], [1.274, 2.168, 14.779], [3.74, 3.693, 17.272], [9.838, 3.004, 15.441], [4.231, 9.422, 14.231], [7.699, 7.393, 14.656], [6.769, 4.896, 19.071], [2.958, 1.974, 10.213], [4.153, 7.814, 13.714], [8.83, 5.068, 17.462], [8.753, 5.351, 14.512], [7.849, 1.456, 14.591], [7.088, 3.604, 15.524], [8.501, 3.62, 14.44], [2.68, 1.644, 13.176], [9.36, 7.439, 18.202], [9.454, 10.056, 13.597], [7.159, 7.212, 19.936]]}, "structure_after_r2SCAN": {"cell_angstrom": [10.5, 10.5, 30.0], "elements": "Si O O O O Si Si O O O Si O Si O O Si Si O Si Si O O O O O O O Si O O Si O O O O O O O Si O Si Si O O Si O Si O O O O Si O O O O Si O O O Si O O Si O O Si O O Si Si Si O Hf Hf O O O O O O O O Hf O Hf O O O O O Hf O Hf O Hf O O O O O Hf Hf O O Hf Hf O O O O O Hf Hf O O O O Hf Hf O O O O Hf Hf O O O O Hf Hf O O Hf Hf O Hf Hf O O O Hf O O O O O O O W O W W O O Lu W O O Lu O O W O O O O W O O O O", "tags": "00000101101101110010101010110010110000110110010101101101111000011010010022122212111111222121212112212111221211122211112212211211122222211221221111111111111111111111111111111", "positions_angstrom": [[2.89, 8.423, 5.652], [7.888, 6.806, 6.0], [8.286, 2.009, 6.978], [9.665, 8.575, 5.504], [4.387, 8.602, 5.076], [8.726, 4.211, 11.106], [6.776, 9.222, 8.533], [4.319, 3.847, 9.483], [0.713, 3.962, 18.568], [8.072, 8.752, 7.669], [0.016, 9.409, 14.571], [10.008, 5.244, 11.609], [1.938, 3.24, 6.719], [6.555, 10.115, 9.785], [0.821, 5.886, 15.735], [8.036, 6.492, 9.332], [1.843, 8.073, 8.193], [3.144, 2.26, 6.239], [9.741, 6.99, 11.556], [1.388, 6.0, 6.194], [6.174, 2.07, 10.397], [4.971, 0.527, 5.487], [1.605, 9.665, 11.962], [1.742, 9.541, 5.294], [7.712, 5.258, 10.416], [8.966, 5.626, 8.188], [9.195, 7.35, 10.095], [1.492, 6.613, 14.501], [0.643, 9.047, 7.652], [0.4, 2.81, 6.415], [9.971, 1.645, 10.022], [2.182, 4.626, 5.956], [3.374, 7.658, 11.986], [8.158, 3.494, 12.443], [7.006, 9.18, 5.242], [5.868, 2.868, 5.931], [1.496, 6.551, 7.725], [10.315, 5.756, 5.896], [2.022, 8.281, 11.279], [6.77, 7.516, 9.141], [8.16, 8.385, 6.075], [7.081, 0.768, 10.786], [8.628, 0.866, 10.394], [10.125, 0.452, 6.024], [8.85, 5.644, 6.565], [3.989, 10.422, 11.338], [0.329, 9.528, 6.114], [2.266, 8.337, 9.7], [4.987, 1.571, 7.99], [9.517, 3.226, 10.123], [1.602, 5.619, 13.225], [9.874, 1.693, 6.996], [0.681, 1.279, 10.972], [7.056, 0.303, 12.309], [2.157, 7.042, 5.216], [8.819, 7.383, 12.746], [7.894, -0.008, 13.678], [1.965, 4.315, 10.906], [0.799, 7.307, 11.513], [5.635, 9.435, 7.406], [4.702, 1.822, 6.398], [6.578, 3.609, 8.292], [3.113, 8.473, 7.269], [0.992, 4.525, 12.208], [0.845, 8.056, 14.133], [1.97, 3.516, 8.304], [2.745, 3.474, 9.724], [10.328, 1.296, 8.481], [8.047, 4.34, 6.101], [5.462, 2.736, 9.088], [7.188, 3.207, 6.823], [5.518, 9.542, 5.793], [3.358, 2.003, 22.85], [10.357, 0.533, 24.243], [0.157, 5.572, 17.533], [6.853, 2.002, 22.855], [5.102, 4.49, 24.62], [5.108, 6.931, 24.671], [5.093, 8.784, 21.059], [5.109, 9.74, 24.616], [10.377, 9.595, 18.851], [1.206, 6.914, 18.495], [8.941, 8.591, 20.95], [3.246, 9.711, 20.489], [3.699, 1.147, 19.862], [10.28, 3.986, 20.426], [10.354, 4.531, 22.663], [10.352, 7.254, 22.858], [10.363, 9.782, 22.659], [8.156, 0.559, 20.738], [1.61, 9.737, 24.614], [4.418, 0.498, 17.991], [3.355, 4.531, 22.664], [0.14, 7.326, 20.062], [10.355, 2.005, 22.857], [6.981, 2.107, 20.085], [1.58, 8.463, 21.004], [3.356, 7.252, 22.86], [8.603, 4.49, 24.619], [4.324, 5.283, 16.852], [6.86, 7.25, 22.852], [3.007, 4.949, 20.63], [6.395, 5.354, 20.757], [9.366, 5.662, 19.803], [1.61, 1.678, 24.666], [3.358, 0.532, 24.241], [1.904, 2.034, 19.342], [8.602, 6.935, 24.678], [2.694, 1.602, 17.527], [5.98, 0.383, 19.516], [7.594, 9.222, 18.312], [3.362, 9.777, 22.66], [6.856, 5.784, 24.247], [8.604, 3.12, 23.145], [5.496, 3.384, 20.94], [7.555, 2.34, 18.291], [7.206, 9.31, 14.478], [8.894, 0.513, 16.892], [6.854, 0.535, 24.246], [8.605, 8.37, 23.143], [5.902, 0.26, 16.677], [1.603, 4.487, 24.619], [8.61, 9.743, 24.611], [1.256, 5.767, 20.83], [7.116, 1.724, 16.467], [1.605, 8.368, 23.143], [8.419, 3.358, 21.04], [1.753, 3.278, 21.05], [1.584, 0.458, 20.665], [5.103, 1.683, 24.673], [5.105, 3.122, 23.145], [5.108, 8.368, 23.144], [1.599, 6.929, 24.672], [6.856, 9.78, 22.662], [10.351, 5.783, 24.248], [6.927, 9.299, 20.353], [9.562, 8.662, 15.788], [1.606, 3.12, 23.143], [3.353, 5.782, 24.25], [2.577, 3.526, 15.711], [8.604, 1.683, 24.672], [6.857, 4.528, 22.664], [10.122, 0.074, 20.689], [10.338, 1.931, 19.812], [3.081, 6.951, 14.825], [3.249, 3.83, 18.928], [3.629, 9.333, 18.593], [5.767, 6.953, 13.678], [4.628, 6.038, 20.748], [0.459, 3.283, 13.03], [9.145, 9.387, 17.512], [5.152, 2.623, 17.012], [7.656, 6.175, 18.096], [2.528, 0.795, 11.598], [6.882, 6.852, 16.678], [0.915, 0.078, 15.147], [1.273, 2.127, 14.727], [3.723, 3.707, 17.087], [9.842, 2.965, 15.407], [4.337, 9.379, 14.133], [7.714, 7.324, 14.543], [6.656, 4.805, 18.864], [2.951, 1.949, 10.182], [4.203, 7.771, 13.634], [8.729, 4.968, 17.272], [8.825, 5.313, 14.407], [7.903, 1.413, 14.485], [7.071, 3.576, 15.341], [8.542, 3.587, 14.346], [2.71, 1.617, 13.149], [9.265, 7.344, 18.016], [9.48, 10.031, 13.472], [7.044, 7.118, 19.741]]}, "run_times": ["melt and quench of 2 cells with the learned potential PET-MAD, 64 runs (173 atoms): 2,756 to 6,761 s each on 4 vCPUs (AMD EPYC, Intel Xeon).", "r²SCAN relaxation, 127 runs (173 atoms): 136 to 1,190 s each on 16 vCPUs (AMD EPYC, Intel Xeon).", "HSE06 single point, 4 runs (173 atoms): 491 to 932 s each on 16 vCPUs (AMD EPYC, Intel Xeon)."]}